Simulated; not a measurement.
{"formula": "FeRu4ZnGa2", "space_group": "P4/mmm", "property": "magnetic ground state among collinear orders", "method": {"name": "r²SCAN", "program": "dft", "known_error": "On metals of V to Ni other than oxides and halides in our tests, it told rightly whether a magnet has a net moment or is an antiferromagnet in 82 of 96, made strong magnets' net moments 14% too large on average, and gave moments to 13 of 22 that have no magnetic order. Its competing phases and elements may have used any of our builds. Put on one zero, their energies agreed within 0.13 meV per atom in nine of ten, but about one magnetic run in fifty ended in another state."}, "notes": ["The moments are spins alone, and a site's is that within a sphere whose radius is about 0.4 of its atom's shortest bond.", "r²SCAN puts the magnetic metals Cr, Fe and Co too low in energy beside many of their compounds, so one that has been made can seem unstable, most of all where that element is among its competing phases.", "Plain r²SCAN's moments in the antiferromagnetic metals that we tested were about right where the measured ones are large, but 1 to 2 μB too high where those are about 2 μB or less. Plain r²SCAN also gives moments, small or large, to many metals that have no magnetic order."], "caution": "Some of these results are doubtful; see the notes after them.", "structure": {"cell": {"a": 4.21, "c": 5.988}, "sites": [["Fe", "1a", 0, 0, 0], ["Ru", "4i", 0, 0.5, 0.2461], ["Zn", "1d", 0.5, 0.5, 0.5], ["Ga", "1b", 0, 0, 0.5], ["Ga", "1c", 0.5, 0.5, 0]], "relaxed_in": "r²SCAN", "starting_structure": "a calculated one from the Open Quantum Materials Database"}, "values": {"magnetic_order": "antiferromagnetic", "kind_of_order_is_decided_in_this_method": true, "net_moment_μB_per_formula_unit": 0.0, "site_moments_μB": {"Fe": [2.96, -2.96], "Ru": [0.19, -0.19, 0.0]}, "list_of_orders": [{"order": "the ground state's order (spins opposed in half of the Fe–Fe pairs at 4.22 Å and all at 5.96 Å)", "energy_meV_per_magnetic_atom": -92}, {"order": "spins opposed in half of the Fe–Fe pairs at 4.22 Å and none at 5.96 Å", "energy_meV_per_magnetic_atom": -33}, {"order": "spins opposed in none of the Fe–Fe pairs at 4.22 Å and all at 5.96 Å", "energy_meV_per_magnetic_atom": -4.1}, {"order": "spins opposed in all of the Fe–Fe pairs at 4.22 Å and all at 5.96 Å", "energy_meV_per_magnetic_atom": -0.2}, {"order": "parallel spins", "energy_meV_per_magnetic_atom": 0}]}, "ground_state": {"method": "r²SCAN", "program": "dft", "energy_above_hull_meV_per_atom": 43}, "notes_on_the_results": {"notes": ["By their coarse meshes of k-points, the list's energies can be several meV off.", "Spins are opposed in half of the Fe–Fe pairs at 4.21 Å and in all at 5.95 Å. The spins form alternating (101) layers, 3.4 Å apart.", "This is the lowest state found from seven collinear starts. The list's distances and energies, per Fe, are from rougher runs with fewer k-points, on the structure relaxed from parallel spins. With the two compared states relaxed and with the full k-points, this state lies 97 meV per Fe below parallel spins. The list leaves out further states, from +7.8 up."]}}